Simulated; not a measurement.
{"formula": "MnNi5Pt2", "space_group": "Pbam", "property": "plasma frequency and Fermi velocity", "method": {"name": "r²SCAN", "program": "The DFT code and BoltzTraP2 26.3.1", "known_error": "In our tests on 28 metals, its plasma frequencies missed the measured ones by 13% in the median and were mostly too high, most of all in the magnets Fe and FeSn, at 1.7 and 2.6 times the measured."}, "notes": ["BoltzTraP2 interpolated the bands from 3266 irreducible k-points. The sums over the Fermi surface are at 300 K, without spin–orbit coupling. The plasma frequency is Drude's, unscreened. All electrons are taken to have one mean free path λ, which isn't calculated. Correlations that make electrons heavier are left out.", "These are the figures of the magnetic order that is given, and can change much with that order.", "The remaining notes are on the crystal's structure and ground state.", "r²SCAN can give a metal moments that are too large, or that the real one lacks, and can choose the wrong order."], "structure": {"cell": {"a": 5.166, "b": 10.381, "c": 3.66}, "sites": [["Mn", "2a", 0, 0, 0], ["Ni", "2c", 0, 0.5, 0], ["Ni", "4g", -0.0014, 0.2491, 0], ["Ni", "4h", 0.2478, 0.6263, 0.5], ["Pt", "4h", 0.245, 0.3719, 0.5]], "relaxed_in": "r²SCAN", "starting_structure": "a calculated one from the Alexandria database"}, "values": {"plasma_frequency_eV": 5.02, "rms_fermi_velocity_1e5_m_per_s": 3.86, "resistivity_times_mean_free_path_1e-16_ohm_m2": 11.0, "lowest_plasma_frequency_eV": 4.63, "highest_plasma_frequency_eV": 5.33, "resistivity_times_mean_free_path_along_best_axis_1e-16_ohm_m2": 9.46, "resistivity_times_mean_free_path_along_worst_axis_1e-16_ohm_m2": 12.0, "spin_polarisation_of_current_percent": 65}, "ground_state": {"method": "r²SCAN", "program": "dft", "energy_above_hull_meV_per_atom": 23, "magnetic_order": "ferromagnetic"}, "notes_on_the_results": {"notes": ["The plasma frequency is 5.33 eV along a, 5.07 along b and 4.63 along c, with a root mean square of 5.02.", "The resistivity times λ is 9.46 × 10⁻¹⁶ Ω m² along a, 11.9 along b and 12.0 along c, with a harmonic mean of 11.0.", "The mean plasma frequency is 4.56 eV for the majority spin and 2.10 eV for the minority spin, which add in squares. In these sums the two spins have 0.14 and 0.65 states per eV and atom, with root-mean-square velocities of 8.29 and 1.78 × 10⁵ m/s. With one relaxation time, the current's spin polarisation is 65%, in favour of the majority spin."]}, "run_times": {"this_property": ["r²SCAN single point with band energies, 31 runs (16 atoms, 448 k-points, spin-polarised): from 55 s to 2.7 min (both of those: bands at 233 k-points) on 16 vCPUs (Intel Xeon), summing to 56 min.", "BoltzTraP2, band interpolation and Boltzmann transport, 4 runs (16 atoms): from 42 s (28 bands, 80 irreducible k-points) to 64 s (31 bands, 1,215 irreducible k-points) on 4 vCPUs (AMD EPYC), summing to 3.4 min.", "BoltzTraP2, band interpolation and Boltzmann transport (16 atoms, 31 bands, 3,266 irreducible k-points): 75 s on 32 vCPUs (AMD EPYC).", "Together these used 16 vCPU-hours."]}}